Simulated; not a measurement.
{"formula": "Cd4OS3", "space_group": "Pmn2_1", "property": "point defect", "of": {"defect": "N on O's site"}, "method": {"name": "r²SCAN supercell at one k-point, searched from several starting structures in PBEsol, corrected for its size, and set against HSE06's band edges", "program": "VASP 6.6.1, with our DFT code for the band edges and the permittivity, and pydefect 0.10.1 for the correction", "known_error": "Twenty-four acceptors' levels were 0.26 eV from measured ones on average, and mostly too deep; formation energies were 0.5 eV off for Schottky and Frenkel pairs, nearly all in halides, and a like calculation of neutral oxygen vacancies was 0.8 eV off."}, "notes": ["Charges from +1 to −1 were calculated, in a supercell of 48 atoms whose images lie 9.5 Å apart. There, at one mean-value k-point, away from Γ, VASP relaxed nine defect structures with PBEsol, and then, with r²SCAN, the best at each charge that the defect held. A relaxation stops, often at its first step in the second functional, once it is predicted to gain under 4 meV more in the first or 8 meV in the second, and that gain is counted. One that runs out of steps may have up to 50 meV left. The size correction (after Kumagai and Oba) uses a static permittivity of 9.5 to 10.3 by axis.", "N₂ and O₂ are taken as no richer than at 1000 K and 1 bar, and all else is at 0 K.", "The remaining notes are on the crystal's structure and ground state.", "The gap of an oxide of Zn, Cd, In or tetravalent Sn in r²SCAN is often half the real one."], "caution": "Some of these results are doubtful; see the notes after them.", "values": {"host_band_gap_eV": 1.77, "stable_charges": [0, -1], "transition_levels": [{"charges": "0/-1", "above_valence_band_eV": 0.98, "below_conduction_band_eV": 0.79}], "formation_energy_with_fermi_level_at_valence_band_top_eV": {"+1": 3.2, "0": 3.09, "-1": 4.08}, "formation_energy_with_fermi_level_in_mid_gap_eV": 3.09, "growth_for_these_energies": {"favours_the_defect": "most", "chemical_potentials_from_elements_at_0_K_eV": {"N": -1.03, "O": -2.51}, "in_equilibrium_with": ["the phases into which the crystal would decompose, in its place", "elemental Cd", "N₂ gas at 1000 K and 1 bar", "solid CdO from the Materials Project"]}, "unpaired_electrons": {"0": 1, "-1": 0}, "capture_of_a_carrier": {"charge_before": -1, "captures": "hole", "zero_phonon_line_eV": 0.98, "relaxation_energy_eV": 0.28, "mean_phonon_energy_meV": 25, "huang_rhys_factor": 11.0, "classical_barrier_to_nonradiative_capture_eV": 0.44, "emission_peak_if_radiative_eV": 0.7, "emission_width_at_300_K_eV": 0.29}}, "structure": {"cell": {"a": 8.03, "b": 6.96, "c": 6.507}, "sites": [["Cd", "2a", 0, 0.1262, 0], ["Cd", "2a", 0, 0.8214, 0.4485], ["Cd", "4b", 0.2285, 0.6793, 0.0023], ["O", "2a", 0, 0.8263, 0.1096], ["S", "2a", 0, 0.1543, 0.6091], ["S", "4b", 0.2465, 0.3294, 0.1117]], "relaxed_in": "r²SCAN", "starting_structure": "a calculated one from the Alexandria database"}, "ground_state": {"method": "r²SCAN", "program": "our DFT code", "energy_above_hull_meV_per_atom": 37, "magnetic_order": "none"}, "notes_on_the_results": {"notes": ["Aligned by the mean electrostatic potential, HSE06's valence-band top lies 0.43 eV below r²SCAN's, and its conduction-band bottom 0.21 eV above r²SCAN's, whose gap is 1.13 eV with the supercell's settings. Unless it is said below, a deep level stays put while those edges move, so its depth changes by that edge's shift.", "No positive state was found to be stable in the gap (though the crossing (+1/0) lies only 0.11 eV inside the valence band).", "At a charge of −1, it has 4 Cd at 2.14 Å, where O had 4 Cd at 2.21 Å. At a charge of 0, with one unpaired electron and 56% of the atoms' spin on one N, it has 4 Cd at 2.17 to 2.22 Å, where O had 4 Cd at 2.21 Å.", "These energies put the crystal 37 meV per atom above its competing phases of other formulas, so it is taken as level with them, which narrows the chemical potentials' range or fixes them.", "At a charge of −1 the defect can capture a hole from the valence-band top, which frees 0.98 eV. The atoms then move, by 2.3 amu^½ Å in mass-weighted distance, and give 0.28 eV to phonons, so the emission peaks at 0.70 eV. Of that relaxation, 0.13 eV is the correction for the cell's size, mostly for the ions' polarisation beyond it. The motion and its forces are only those within the cell. By the forces that set off that motion, the phonons' mean energy is 25 meV, and so the Huang–Rhys factor is 11. That makes the band 0.20 eV wide at half its height in the cold, and 0.29 eV at 300 K. The two states' parabolas cross 0.44 eV up, which is the classical barrier to capture without light. Any error in HSE06's gap passes into these energies. Stiff modes rule the phonons' mean energy, so the Huang–Rhys factor is a lower bound. In our tests in GaN, this method's emission peaks were 0.15 to 0.9 eV too low.", "At a charge of +1, where it isn't stable, the last carriers may be the band's own, which only so small a cell holds near the defect. Only the nearest neighbours are listed, so longer bonds may be left out."]}, "run_times": {"this_property": ["Our DFT code, r²SCAN single point (16 atoms, 36 k-points): 18 s on 4 vCPUs (AMD EPYC).", "Our DFT code, HSE06 single point (16 atoms, 54 k-points): 3.5 min on 16 vCPUs (AMD EPYC).", "Our DFT code, r²SCAN single point with band energies (16 atoms, 54 k-points, bands at 4 k-points): 21 s on 4 vCPUs (AMD EPYC).", "Our DFT code, r²SCAN DFPT Γ-point phonons, permittivity and Born charges with their ground state (16 atoms, 72 k-points, 336-point k-mesh for the density and further k-points of its own for the field's response): 6.7 min on 16 vCPUs (AMD EPYC).", "pydefect, finite-size charge corrections, 16 runs: 2 to 4 s each on 4 vCPUs, summing to 43 s.", "Its runs, timed or not, include those on the perfect crystal, and any on an element, but not those behind its hull of competing phases."]}}